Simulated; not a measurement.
{"formula": "Cd3MnTe4", "space_group": "Pmm2", "property": "relaxed structure and formation energy", "method": {"name": "r²SCAN+rVV10", "program": "dft"}, "notes": ["A learned potential took the relaxation's first steps, and DFT finished it. No distortion of lower symmetry was looked for, except any that an order of spins or orbitals brings, so the crystal may be unstable against one.", "The values with spin–orbit coupling rest on a further run, with no atom moved and the spins started along c. All the others leave it out.", "The hull is built from a list of measured and predicted phases of these elements, in the same method. Most of those were relaxed by a learned potential and then loosely by DFT, which in a few left the potential's cell as it was.", "In our tests the cohesive energies of 22 transition metals missed by 0.4 eV per atom on average, and a compound carries its elements' errors in proportion.", "A label such as Cd1 counts that element's sites, in the structure's order.", "The formation energy is relative to hcp Cd, antiferromagnetic δ-Mn (lower in r²SCAN+rVV10 than its usual form) and trigonal Te.", "Our list of phases has no other structure of this formula, so none was compared.", "The relaxed crystal is itself among the listed phases, one from the Materials Project.", "Its gap is called direct or indirect in the zone of the magnetic cell, which is twice as large as the crystal's primitive cell and folds its bands.", "Without a U, the gap in r²SCAN+rVV10 of a compound with moments on an open d shell can be several times too narrow.", "With spin–orbit coupling a gap in r²SCAN+rVV10 is usually too narrow, so it needn't be nearer the real one than the gap without.", "r²SCAN+rVV10 can choose the wrong magnetic order, or give one to a crystal that really has none."], "caution": "Some of these results are doubtful; see the notes after them.", "structure": {"cell": {"a": 4.567, "b": 9.132, "c": 6.451}, "sites": [["Cd", "1a", 0, 0, 0], ["Cd", "2h", 0.5, 0.2545, 0.4976], ["Mn", "1b", 0, 0.5, 0.9946], ["Te", "1c", 0.5, 0, 0.744], ["Te", "1d", 0.5, 0.5, 0.7641], ["Te", "2g", 0, 0.2581, 0.2409]], "relaxed_in": "r²SCAN+rVV10", "before_relaxation": {"source": "a calculated one from the Materials Project", "space_group": "Pmm2", "cell": {"a": 4.611, "b": 9.208, "c": 6.482}, "sites": [["Cd", "1a", 0, 0, 0], ["Cd", "2h", 0.5, 0.2544, 0.4985], ["Mn", "1b", 0, 0.5, 0.9978], ["Te", "1c", 0.5, 0, 0.7446], ["Te", "1d", 0.5, 0.5, 0.7646], ["Te", "2g", 0, 0.2575, 0.2425]]}}, "values": {"formation_energy_eV_per_atom": -0.521, "energy_above_hull_meV_per_atom": 9, "cohesive_energy_eV_per_atom": 2.7, "band_gap_eV": 1.58, "gap_is_direct": true, "least_direct_gap_eV": 1.58, "density_g_per_cm3": 5.57, "volume_Å3_per_atom": 33.63, "magnetic_order": "antiferromagnetic", "kind_of_order_is_decided_in_this_method": true, "net_moment_μB_per_formula_unit": 0.0, "formation_energy_with_spin_orbit_eV_per_atom": -0.512, "band_gap_with_spin_orbit_eV": 1.38, "dimensions_of_bonding": 3, "is_polar": true, "nearest_neighbours_Å": {"Mn–Te": 2.72, "Cd–Te": 2.82}, "neighbours": {"Cd1": "4 Te at 2.82 Å [CdTe₄ tetrahedron]", "Cd2": "4 Te (3 at 2.82 and 1 at 2.83 Å) [CdTe₄ tetrahedron]", "Mn": "4 Te at 2.72 Å [MnTe₄ tetrahedron]", "Te1": "4 Cd at 2.82 Å", "Te2": "2 Mn at 2.72 Å and 2 Cd at 2.83 Å", "Te3": "1 Mn at 2.72 Å and 3 Cd at 2.82 Å"}, "lowest_mixture_of_other_formulas": [{"formula": "CdTe", "space_group": "F-43m", "share_of_atoms": 0.75, "formation_energy_eV_per_atom": -0.517, "structure_is_from": "the Materials Project"}, {"formula": "MnTe", "space_group": "P4/nmm", "share_of_atoms": 0.25, "formation_energy_eV_per_atom": -0.568, "structure_is_from": "our own calculations"}], "energy_above_that_mixture_meV_per_atom": 9}, "notes_on_the_results": {"notes": ["Through its 4 Te, Cd1 shares corners with 10 Cd (Cd–Te–Cd 108 to 109°) and 2 Mn. Through its 4 Te, Cd2 shares corners with 8 Cd (Cd–Te–Cd 105 to 111°) and 4 Mn. Through its 4 Te, Mn shares corners with 10 Cd and 2 Mn (Mn–Te–Mn 114°).", "The MnTe in the mixture lies 12 meV per atom below its usual form, which is in space group P6_3/mmc (COD 1537607).", "Its band edges weren't searched for again with spin–orbit coupling, so its gap with that may be too wide."], "on_the_method": {"known_error": "On compounds with a large volume per atom in our tests, it missed measured formation enthalpies by 0.06 eV per atom and volumes by 1.7% on average. Its competing phases and elements may have used any of our builds. Put on one zero, their energies agreed within 0.13 meV per atom in nine of ten, but about one magnetic run in fifty ended in another state."}}, "run_times": {"relaxation_and_ground_state": ["r²SCAN+rVV10 single point, 12 runs (spin-polarised): from 11 s (8 atoms, 36 k-points, light settings) to 44 s (16 atoms, 64 k-points) on 4 vCPUs, summing to 4.4 min.", "r²SCAN+rVV10 relaxation, 2 runs (spin-polarised): 18 s (8 atoms, 36 k-points, 5 steps) and 21 s (16 atoms, 16 k-points, 4 steps) on 4 vCPUs (AMD EPYC 9R45).", "r²SCAN+rVV10 single point with band energies (16 atoms, 64 k-points, bands at 48 k-points, spin-polarised): 4 s on one H100 GPU.", "r²SCAN+rVV10 single point with band energies, 2 runs (16 atoms, spin-polarised): 32 s (64 k-points, bands at 4 k-points) and 38 s (16 k-points, bands at 9 k-points) on 4 vCPUs.", "r²SCAN+rVV10+SOC single point with band energies (16 atoms, 16 k-points, bands at 9 k-points): 4 s on one H100 GPU.", "Together these used 25 vCPU-minutes and 8 s of an H100."]}}